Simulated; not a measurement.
{"material": "Hf3As2", "space_group": "Pnma (62)", "method": "Plane-wave PAW DFT in our DFT code, on a perfect, fully ordered crystal, which may really be disordered, or stable only at another pressure or temperature. The main method, r²SCAN, relaxed it at 0 K within its space group, and searched its primitive cell for a lower electronic or magnetic state. Its Fermi surface is in r²SCAN, PBEsol, LAK (the meta-GGA of Lebeda, Aschebrock and Kümmel), HSE06 and r²SCAN with spin–orbit coupling, all from that structure and any moments, with no further search. Spin–orbit coupling is left out unless it's named. The interpolated bands were cut into sheets at a row of energies, for a thermal mean at 295 K, and Chambers's formula was summed over the electrons' semiclassical orbits on them, without magnetic breakdown. Except in any section on phonons, the scattering isn't calculated. Every state is assumed to have either the same mean free path λ or the same relaxation time, whose size then cancels from the weak-field Hall coefficient. In r²SCAN with spin–orbit coupling the sheets are the program's coarser ones, since the run with the usual ones failed. The Hall tensors for assumed scattering in r²SCAN with spin–orbit coupling, at 295 K, and any bands' parts of them, come instead from further runs, in which our own code summed the weak-field limit of Chambers's formula over the sheets' triangles, with no orbits. Those sheets were cut at the usual accuracy, though in r²SCAN with spin–orbit coupling without the program's optional refinement.", "definitions": "The Hall tensor R is that of E = (R B) × J, and is negative for electrons. Its mean is a third of its trace. The Hall density is 1/|eR|, from that mean, and counts the carriers only for a single round pocket. ρλ is the resistivity times an equal path, and its mean is that of the mean conductivity. The Hall mobility is the size of the mean R over the mean resistivity, so in an anisotropic metal it mixes directions. It's left out where the anisotropy is extreme, or puts it above the mobility for every choice of axes. The ballistic conductance is per area of the named plane. x lies along a, y in the plane of a and b, and z at right angles to both.", "tests": "Our tests, as shares of a Hall tensor's largest component (or of 0.5e-10 m³/C, if that is more), for assumed scattering: in the main method, finer meshes and sheets moved about 4,000 metals' tensors at 0 K by a median 0.3%, about one in 100 by over 10%, and the worst by 56%. Our own sum over the triangles stands in for the orbits where the usual sheets failed, where ρλ differs over tenfold between directions, or where the tensors at 0 and 295 K lie very far apart. In PBEsol, VASP with BoltzTraP2 repeated 131 cells of up to 8 atoms within a median 2.5% for equal paths and 5% for equal times, though a tenth were over about 20% off, and the worst 73%. The finer settings moved the mean transverse magnetoresistance at 100 T nm by a median 0.3% of itself and up to 20%, where it's over 0.001%. HSE06's k-mesh is twice as coarse as the others', and neither it nor the phonons' meshes were tested.", "lab_check": "Our Hall coefficients missed their lab check, which was fixed beforehand for equal paths. In 15 nonmagnetic compounds at room temperature, two of them silicides and none an aluminide, the main method's differed from the measured ones by a median 59%, with one sign wrong, and 5 of 14 elements' signs were wrong too. For equal times the compounds' differed by 57%, with no sign wrong. With the phonons' own scattering they differed by 39%, with no sign wrong, in the 14 that gave a value. Most of the measurements are of films or were read off figures, and three doubtful ones were left out. Other studies of three of our worst misses, which we looked for only afterwards, differ from those used by up to tenfold and lie nearer to ours, so these figures may overstate our errors up to twofold.", "series": ["The As–Hf system: Hall coefficients", "Crystals in Pnma with 4+4 As and 4+4+4 X in the primitive cell: Hall coefficients"], "with_the_phonons'_scattering": "Its phonons weren't calculated, so its stability is unchecked too.", "Hall_coefficient_at_295_K_for_assumed_scattering_1e-10_m3_C": {"r²SCAN": {"equal_mean_free_paths": {"field along a": -5.47, "field along b": -20.6, "field along c": -0.032, "mean": -8.69}, "equal_relaxation_times": {"field along a": -8.77, "field along b": -30.7, "field along c": 0.748, "mean": -12.9}}, "PBEsol": {"equal_mean_free_paths": {"field along a": -5.02, "field along b": -17.6, "field along c": 0.574, "mean": -7.34}, "equal_relaxation_times": {"field along a": -7.51, "field along b": -27.4, "field along c": 2.25, "mean": -10.9}}, "LAK": {"equal_mean_free_paths": {"field along a": -6.25, "field along b": -22.5, "field along c": -1.57, "mean": -10.1}, "equal_relaxation_times": {"field along a": -8.54, "field along b": -31.7, "field along c": -0.46, "mean": -13.6}}, "HSE06": {"equal_mean_free_paths": {"field along a": -6.82, "field along b": -25.2, "field along c": -1.7, "mean": -11.2}, "equal_relaxation_times": {"field along a": -8.26, "field along b": -34.8, "field along c": -0.907, "mean": -14.7}}, "r²SCAN with spin–orbit coupling": {"equal_mean_free_paths": {"field along a": -6.77, "field along b": -27.0, "field along c": -1.63, "mean": -11.8}, "equal_relaxation_times": {"field along a": -10.4, "field along b": -42.8, "field along c": -4.92, "mean": -19.4}}}, "its_mean_for_equal_paths": {"sign": "All 5 methods with a value have it negative, though they share that assumption.", "range_across_methods_1e-10_m3_C": 4.46, "as_percent_of_their_mean_size": 45.0}, "from_that_mean": {"r²SCAN": {"sign": "as of electrons", "Hall_density_1e22_per_cm3": 0.718, "Hall_density_per_atom": 0.139, "Hall_mobility_for_each_nm_of_path_cm2_V_s": 2.66}, "PBEsol": {"sign": "as of electrons", "Hall_density_1e22_per_cm3": 0.851, "Hall_density_per_atom": 0.165, "Hall_mobility_for_each_nm_of_path_cm2_V_s": 2.38}, "LAK": {"sign": "as of electrons", "Hall_density_1e22_per_cm3": 0.618, "Hall_density_per_atom": 0.12, "Hall_mobility_for_each_nm_of_path_cm2_V_s": 3.11}, "HSE06": {"sign": "as of electrons", "Hall_density_1e22_per_cm3": 0.556, "Hall_density_per_atom": 0.108, "Hall_mobility_for_each_nm_of_path_cm2_V_s": 3.34}, "r²SCAN with spin–orbit coupling": {"sign": "as of electrons", "Hall_density_1e22_per_cm3": 0.528, "Hall_density_per_atom": 0.102, "Hall_mobility_for_each_nm_of_path_cm2_V_s": 3.29}}, "by_band_in_r²SCAN_for_equal_paths": {"about": "The bands near the Fermi level, upwards in energy, but for those with next to no part. Two that a screw axis sticks together on a face of the zone count as one.", "bands": [{"percent_of_the_conductivity": 1.6, "part_of_the_mean_Hall_coefficient_1e-10_m3_C": 1.7}, {"percent_of_the_conductivity": 37.2, "part_of_the_mean_Hall_coefficient_1e-10_m3_C": 4.69}, {"percent_of_the_conductivity": 52.6, "part_of_the_mean_Hall_coefficient_1e-10_m3_C": -11.5}, {"percent_of_the_conductivity": 8.6, "part_of_the_mean_Hall_coefficient_1e-10_m3_C": -3.58}]}, "magnetoresistance": {"about": "The rise of the resistivity in a field, in % and to no finer than 0.001, for equal paths. It depends only on the field times the path. A mean is over fields and currents along x, y and z. These values have no lab check.", "transverse_mean": {"r²SCAN": {"100 T nm": 2.8, "1000 T nm": 53.0}, "PBEsol": {"100 T nm": 2.9, "1000 T nm": 54.0}, "LAK": {"100 T nm": 2.7, "1000 T nm": 50.0}, "HSE06": {"100 T nm": 2.5, "1000 T nm": 49.0}, "r²SCAN with spin–orbit coupling": {"100 T nm": 2.7, "1000 T nm": 58.0}}, "longitudinal_mean": {"r²SCAN": {"100 T nm": 1.3, "1000 T nm": 19.0}, "PBEsol": {"100 T nm": 1.2, "1000 T nm": 18.0}, "LAK": {"100 T nm": 1.2, "1000 T nm": 18.0}, "HSE06": {"100 T nm": 1.2, "1000 T nm": 18.0}, "r²SCAN with spin–orbit coupling": {"100 T nm": 0.81, "1000 T nm": 13.0}}, "in_r²SCAN_at_100_T_nm": {"field along x": {"current along x": 1.3, "current along y": 2.5, "current along z": 2.4}, "field along y": {"current along x": 3.1, "current along y": 1.3, "current along z": 2.8}, "field along z": {"current along x": 2.8, "current along y": 3.3, "current along z": 1.3}}}, "Fermi_surface": {"r²SCAN": {"rho_lambda_1e-16_ohm_m2": {"along a": 33.9, "along b": 37.2, "along c": 28.3, "mean": 32.7}, "mean_speed_1e5_m_s": 3.45, "ballistic_conductance_1e15_S_m2": {"(001)": 0.248, "(100)": 0.22, "(010)": 0.205, "(110)": 0.207, "(101)": 0.236, "(011)": 0.214, "(111)": 0.217}}, "PBEsol": {"rho_lambda_1e-16_ohm_m2": {"along a": 34.2, "along b": 33.0, "along c": 26.4, "mean": 30.8}, "mean_speed_1e5_m_s": 3.22, "ballistic_conductance_1e15_S_m2": {"(001)": 0.265, "(100)": 0.224, "(010)": 0.229, "(110)": 0.228, "(101)": 0.248, "(011)": 0.236, "(111)": 0.236}}, "LAK": {"rho_lambda_1e-16_ohm_m2": {"along a": 34.7, "along b": 35.0, "along c": 28.6, "mean": 32.5}, "mean_speed_1e5_m_s": 3.61, "ballistic_conductance_1e15_S_m2": {"(001)": 0.247, "(100)": 0.219, "(010)": 0.214, "(110)": 0.215, "(101)": 0.233, "(011)": 0.222, "(111)": 0.224}}, "HSE06": {"rho_lambda_1e-16_ohm_m2": {"along a": 37.0, "along b": 34.7, "along c": 30.0, "mean": 33.6}, "mean_speed_1e5_m_s": 4.2, "ballistic_conductance_1e15_S_m2": {"(001)": 0.237, "(100)": 0.208, "(010)": 0.211, "(110)": 0.212, "(101)": 0.222, "(011)": 0.219, "(111)": 0.22}}, "r²SCAN with spin–orbit coupling": {"rho_lambda_1e-16_ohm_m2": {"along a": 39.7, "along b": 36.4, "along c": 32.4, "mean": 35.9}, "mean_speed_1e5_m_s": 3.14, "ballistic_conductance_1e15_S_m2": {"(001)": 0.218, "(100)": 0.191, "(010)": 0.197, "(110)": 0.198, "(101)": 0.207, "(011)": 0.207, "(111)": 0.207}}}, "at_0_K": {"Hall_coefficient_1e-10_m3_C": {"r²SCAN": {"equal_mean_free_paths": {"field along a": -8.12, "field along b": -22.0, "field along c": -2.79, "mean": -11.0}, "equal_relaxation_times": {"field along a": -11.0, "field along b": -31.1, "field along c": -1.29, "mean": -14.4}}}, "largest_change_of_a_component_with_finer_meshes_and_sheets_in_r²SCAN": {"equal_mean_free_paths": {"1e-10_m3_C": 0.035, "percent_of_the_largest_component": 0.2}, "equal_relaxation_times": {"1e-10_m3_C": 0.056, "percent_of_the_largest_component": 0.2}}}, "copper_calculated_likewise": {"Hall_coefficient_at_295_K_1e-10_m3_C": {"with_the_phonons'_scattering": {"r²SCAN": -0.399, "PBEsol": -0.389, "RPBE": -0.477}, "equal_mean_free_paths": {"r²SCAN": -0.357, "PBEsol": -0.358, "LAK": -0.35, "HSE06": -0.375}, "equal_relaxation_times": {"r²SCAN": -0.452, "PBEsol": -0.453, "LAK": -0.444, "HSE06": -0.472}}, "transverse_magnetoresistance_at_100_T_nm_percent": {"r²SCAN": 0.027, "PBEsol": 0.027, "LAK": 0.027, "HSE06": 0.028}}, "structure_in_r²SCAN": {"conventional_cell": {"lengths_A": [10.4994, 3.6689, 10.0522], "angles_deg": [90.0, 90.0, 90.0]}, "primitive_vectors_A": [[10.4994, 0.0, 0.0], [0.0, 3.6689, 0.0], [0.0, 0.0, 10.0522]], "fractional_sites": [["Hf", 0.0439, 0.25, 0.1255], ["Hf", 0.4561, 0.75, 0.6255], ["Hf", 0.9561, 0.75, 0.8745], ["Hf", 0.5439, 0.25, 0.3745], ["Hf", 0.2132, 0.25, 0.7956], ["Hf", 0.2868, 0.75, 0.2956], ["Hf", 0.7868, 0.75, 0.2044], ["Hf", 0.7132, 0.25, 0.7044], ["Hf", 0.3728, 0.25, 0.0692], ["Hf", 0.1272, 0.75, 0.5692], ["Hf", 0.6272, 0.75, 0.9308], ["Hf", 0.8728, 0.25, 0.4308], ["As", 0.306, 0.25, 0.5011], ["As", 0.194, 0.75, 0.0011], ["As", 0.694, 0.75, 0.4989], ["As", 0.806, 0.25, 0.9989], ["As", 0.4687, 0.25, 0.8235], ["As", 0.0313, 0.75, 0.3235], ["As", 0.5313, 0.75, 0.1765], ["As", 0.9687, 0.25, 0.6765]]}, "run_times": ["r²SCAN relaxation of the crystal, with a search for lower electronic states, in our DFT code (20 atoms): 396 s on 32 vCPUs (AMD EPYC).", "r²SCAN Fermi sheets at 295 K, with their orbits in a magnetic field, in our DFT code (20 atoms): 766 s on 16 vCPUs (Intel Xeon).", "r²SCAN Fermi sheets at 0 K, with their orbits in a magnetic field, in our DFT code, 2 runs (20 atoms): 140 to 274 s each on 16 vCPUs (Intel Xeon).", "PBEsol Fermi sheets at 295 K, with their orbits in a magnetic field, in our DFT code (20 atoms): 353 s on 16 vCPUs (Intel Xeon).", "LAK Fermi sheets at 295 K, with their orbits in a magnetic field, in our DFT code (20 atoms): 510 s on 16 vCPUs (AMD EPYC 9755).", "HSE06 Fermi sheets at 295 K, with their orbits in a magnetic field, in our DFT code (20 atoms): 584 s on 16 vCPUs (Intel Xeon).", "r²SCAN with spin–orbit coupling Fermi sheets at 295 K, with their orbits in a magnetic field, in our DFT code, in which at least one calculation stopped for want of memory: 710 s on 16 vCPUs (Intel Xeon).", "r²SCAN with spin–orbit coupling Fermi sheets at 295 K, with their orbits in a magnetic field, in our DFT code (20 atoms): 491 s on 16 vCPUs (Intel Xeon).", "r²SCAN with spin–orbit coupling Fermi sheets at 295 K, for the sum over their triangles, in our DFT code (20 atoms): 352 s on 16 vCPUs (AMD EPYC)."]}